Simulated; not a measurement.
{"formula": "K2Y2SnS6", "space_group": "C2/m", "property": "spin–orbit splittings at the band edges", "method": {"name": "r²SCAN with spin–orbit coupling", "program": "dft", "known_error": "In our tests on 11 semiconductors with no atom heavier than tellurium, r²SCAN's split-off energies were typically 5% under the measured ones (in Carrier and Wei, arXiv:cond-mat/0403409), while its gaps are usually too narrow, and its spin splittings have had only one test against measurement (Sakano et al., arXiv:1205.3005)."}, "notes": ["The bands, and so the gap, were made self-consistent with spin–orbit coupling, with no atom moved.", "The crystal has an inversion, which with time reversal keeps every level twofold, so no band's spins are split.", "Coordinates of k are in the reciprocal axes of the conventional cell.", "The remaining notes are on the crystal's structure and ground state.", "The gap in r²SCAN+rVV10 is typically 20 to 30% too narrow, by our tests."], "structure": {"cell": {"a": 6.79, "b": 11.692, "c": 7.788, "beta": 107.26}, "sites": [["K", "4g", 0, 0.1707, 0], ["Y", "4h", 0, 0.3329, 0.5], ["Sn", "2c", 0, 0, 0.5], ["S", "4i", 0.2454, 0, 0.3044], ["S", "8j", 0.2268, 0.1587, 0.6983]], "relaxed_in": "r²SCAN+rVV10", "starting_structure": "a calculated one from the Alexandria database"}, "values": {"r²SCAN_gap_without_the_coupling_eV": 1.82, "r²SCAN_gap_with_the_coupling_eV": 1.8, "valence_top_at": "Γ", "conduction_bottom_at": "near k = (0.33, 1, −0.25)", "valence_spin_splitting_meV": 0, "valence_spin_splitting_coefficient_α_eV_Å": 0, "conduction_spin_splitting_meV": 0, "conduction_spin_splitting_coefficient_α_eV_Å": 0}, "ground_state": {"method": "r²SCAN+rVV10", "program": "dft", "energy_above_hull_meV_per_atom": 37, "magnetic_order": "none"}, "notes_on_the_results": {"notes": ["Without the coupling, neither edge is a threefold level that lies clear of the other bands, so no split-off energy is given."]}, "run_times": {"this_property": ["r²SCAN single point (11 atoms, 32 k-points): 15 s on 4 vCPUs (Intel Xeon).", "r²SCAN single point (11 atoms, 180 k-points): 12 s on 16 vCPUs (Intel Xeon).", "r²SCAN single point with band energies (11 atoms, 32 k-points, bands at 77 k-points): 13 s on 16 vCPUs (Intel Xeon).", "r²SCAN single point with band energies (11 atoms, 32 k-points, bands at 16 k-points): 16 s on 4 vCPUs (Intel Xeon).", "r²SCAN+SOC single point with band energies (11 atoms, 32 k-points, with a search for the band edges over many further k-points): 35 s on 16 vCPUs (Intel Xeon).", "Together these used 18 vCPU-minutes."]}}